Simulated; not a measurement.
{"formula": "Y2CdGe2", "space_group": "P4/mbm", "property": "band gap", "method": {"name": "HSE06, without phonons or spin–orbit coupling", "program": "dft", "known_error": "In our tests HSE06 closed several narrow gaps, of up to 0.3 eV, and an optical one of 0.75 eV. A zero can also be false where the real crystal has a lower symmetry."}, "structure": {"cell": {"a": 7.296, "c": 4.198}, "sites": [["Y", "4g", 0.1789, 0.6789, 0], ["Cd", "2b", 0, 0, 0.5], ["Ge", "4h", 0.379, 0.879, 0.5]], "relaxed_in": "r²SCAN", "starting_structure": "a calculated one from the Materials Project"}, "values": {"band_gap_eV": 0.0}, "ground_state": {"method": "r²SCAN", "program": "dft", "energy_above_hull_meV_per_atom": 0, "band_gap_eV": 0.0, "magnetic_order": "none"}, "run_times": {"this_property": ["HSE06 single point with band energies (10 atoms, 64 k-points, bands at 6 k-points): 1.7 min on 16 vCPUs (AMD EPYC)."]}}